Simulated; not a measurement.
{"formula": "Sr2PtAu3Ge4", "space_group": "P-4m2", "property": "Mössbauer parameters", "of": {"nucleus": "197Au"}, "method": {"name": "r²SCAN", "program": "dft", "known_error": "Those of linear gold(I) were 11 to 38% too small, and those of square-planar gold(III) up to 1.9 mm/s off, most of all where the measured one is near zero."}, "notes": ["Spin–orbit coupling is left out, which can move the gradients at and beside Pt and Au. In our tests it moved some heavy elements' by next to nothing, and Bi's in Bi₂Se₃ by over half.", "The line was fitted to shifts from −1.47 to +2.45 mm/s, so one outside that range may be further off."], "caution": "Some of these results are doubtful; see the notes after them.", "structure": {"cell": {"a": 4.5, "c": 10.427}, "sites": [["Sr", "2g", 0, 0.5, 0.247], ["Pt", "1a", 0, 0, 0], ["Au", "1b", 0.5, 0.5, 0], ["Au", "2g", 0, 0.5, 0.6329], ["Ge", "1c", 0.5, 0.5, 0.5], ["Ge", "1d", 0, 0, 0.5], ["Ge", "2g", 0, 0.5, 0.8789]], "relaxed_in": "r²SCAN", "starting_structure": "a calculated one from the Alexandria database"}, "values": {"sites": {"Au1": {"isomer_shift_mm_per_s": null, "quadrupole_splitting_mm_per_s": 0.39, "Vzz_1e21_V_per_m2": 3.67, "asymmetry": 0, "Vzz_axis": "along c"}, "Au2": {"isomer_shift_mm_per_s": null, "quadrupole_splitting_mm_per_s": -0.16}}}, "ground_state": {"method": "r²SCAN", "program": "dft", "energy_above_hull_meV_per_atom": 36, "magnetic_order": "none"}, "notes_on_the_results": {"notes": ["The parameters are for atoms at rest. Velocities are for the γ ray of 77.3 keV. The splitting has the sign of eQVzz, for the ground level's tabulated quadrupole moment Q of +547 mb (Stone, IAEA, INDC(NDS)-0833, 2021). A site's number counts its element's sites in the structure's order.", "At Au1 the isomer shift comes out as +2.73 mm/s.", "At Au2 the isomer shift comes out as +3.65 mm/s.", "At Au2, a coarser mesh of k-points changes the quadrupole splitting by 0.05 mm/s.", "So its gradient, in 10²¹ V/m², isn't given as a value: Vzz = −1.40 along c (towards a neighbouring Ge) and η = 0.61.", "By Löwdin's projections in the DFT code, Au1's d orbitals hold 9.58 electrons, and dxy + dx²−y² − (dxz + dyz)/2 − dz² is −0.01, with z along the axis of Vzz; Au2's d orbitals hold 9.55 electrons, and dxy + dx²−y² − (dxz + dyz)/2 − dz² is −0.01, with z along the axis of Vzz. These counts move charge from anions to cations, so they compare only between sites with like neighbours, and to about 0.03 electron. A positive imbalance makes Vzz more positive, but uneven p orbitals, which aren't counted, often outweigh it.", "The isomer shift is against a source in Pt, from the density at the nucleus by a straight line that is fitted to the measured shifts of 12 sites. It misses those by nearly a fifth of their range, so the shift isn't given as a value."]}, "run_times": {"this_property": ["r²SCAN single point with electric field gradients (10 atoms, 1,960 k-points): 1.8 min on 4 vCPUs (Intel Xeon).", "r²SCAN single point with electric field gradients on a coarser k-mesh as a check (10 atoms, 864 k-points): 2.4 min on 4 vCPUs (Intel Xeon).", "r²SCAN single point (10 atoms, 432 k-points): 40 s on 4 vCPUs (AMD EPYC).", "Together these used 19 vCPU-minutes."]}}